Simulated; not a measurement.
{"material": "amorphous SiO₂/largely crystalline HfO₂ with an oxide layer of 75% Pm and 25% W", "family": "dipole layers between amorphous silica and largely crystalline hafnia", "design": {"dopant": "W", "codopant": "Pm", "share": 75}, "added_cations_1e14_per_cm2": {"Pm": 5.44, "W": 1.81}, "method": "Learned potentials made this structure. NEP89 quenched the two films, and PET-MAD relaxed them, and then, with every mass set to 25 u, melted the middle of the stack at 5000 K, held it at 3200 K for 4.5 ps, cooled it to 1400 K in 9 ps and then to 100 K, and relaxed it. r²SCAN in our DFT code at 500 eV (PAW, Γ point, dipole correction) then relaxed it for up to 12 steps, towards 0.12 eV/Å. Atoms tagged 0 stayed where the potentials put them, and those tagged 2 moved as one body. The undoped stacks' and crystalline oxides' values were calculated beforehand in our DFT code, with the same PAW files. A threshold shift is the vacuum step of a blank, which is the same stack with a layer of HfO₂, less this stack's. The learned potential is poor for open 4f shells, so it melted La in place of Pm, and only the DFT relaxation tells the two apart. There Pm is trivalent, with its 4f electrons held in the core, so their levels are left out of the gap.", "check_against_measurements": "This method missed its check: for six elements, differences between mean shifts were 0.32 V off, where 0.25 was allowed and predicting no change gives 0.44. That supports a large change's direction, and not its size. The other quantities are unchecked. No measured shift was compared for Pm. No measured shift was compared for W.", "limits": "There is no silicon channel, gate metal or fixed charge, and the layer was put at the interface by hand. The potentials have no explicit long-range electrostatics. PET-MAD's energies favour large dipoles more than r²SCAN's do, so it probably exaggerates differences between layers. The slab's free faces can set its gap. The melt's height is fixed by an assumed volume for each oxide, which the added thickness mostly repeats.", "note": "This is one small glass. Its step scatters from glass to glass by 0.6 to 1.2 V, depending on the layer, so only the mean of many is a prediction. A state's shares are as our DFT code divides it among the atoms, and another division would give other shares.", "caution": "Some of these results are doubtful; see the notes after them.", "zero_of_the_shifts": "The blank only adds HfO₂ to HfO₂, which should shift nothing, yet its vacuum step lies 0.26 ± 0.05 V from that of the stack with no layer, for an unknown cause. So the zero of these shifts is unsure by about that much, and those from the blank were mostly more negative than the measured ones.", "threshold_shift_of_all_cells_V": {"mean": -0.418, "standard_error": 0.075, "cells": 128, "mean_from_the_stack_with_no_layer": -0.153}, "r2SCAN": {"vacuum_step_hafnia_less_silica_eV": -0.959, "slab_gap_eV": 3.509, "highest_filled_state_shares": {"O": 0.94, "Si": 0.0, "Hf": 0.04, "Pm": 0.02, "W": 0.0}, "lowest_empty_state_shares": {"O": 0.39, "Si": 0.0, "Hf": 0.02, "Pm": 0.05, "W": 0.54}, "threshold_shift_V": -0.626, "largest_force_left_eV_per_angstrom": 0.787, "dopants": {"Pm": {"effective_coordination_number": 5.94, "oxygen_bond_angstrom": 2.37, "share_of_its_oxygens_on_Si": 0.23, "share_of_its_oxygens_on_Hf": 0.65}, "W": {"effective_coordination_number": 4.09, "oxygen_bond_angstrom": 1.8, "share_of_its_oxygens_on_Si": 0.0, "share_of_its_oxygens_on_Hf": 0.25}}, "Si_O_Si_bridges": 44, "oxygens_on_one_Si": 7, "O_O_bonds": 0}, "structure_from_the_learned_potentials": {"cell_angstrom": [10.5, 10.5, 30.0], "elements": "O O Si O O O O Si O O O Si O O O Si O Si Si O O O O O O O Si O Si Si O O O Si O O Si O Si O Si O O O O Si O O Si O Si O O O O Si O O Si O O Si Si O O Si Si O Si Si O O O Hf O Hf O Hf Hf Hf Hf Hf O O O O O Hf O O O O O O O Hf O Hf O Hf O Hf O O Hf O Hf O Hf O O O Hf O O O O Hf O O O O O Hf O Hf Hf O O O Hf O Hf O O O O Hf O Hf O O O O O O O Pm O Pm O W O O Pm Pm Pm O Pm O O O O W O O O", "tags": "01110110011110011111010011011001010100000110011000001100011110110000110111122212122222121112121122212221112212111122212212121121121111112222212111111111111111111111111", "positions_angstrom": [[8.967, 6.445, 8.337], [8.876, 6.114, 16.248], [1.576, 3.182, 11.94], [4.893, 6.84, 9.855], [9.405, 0.626, 8.223], [9.79, 7.14, 12.325], [9.189, 4.82, 10.487], [9.169, 3.607, 6.468], [5.308, 5.463, 5.51], [7.334, 0.727, 12.602], [0.002, 10.27, 13.295], [6.958, 3.407, 14.033], [2.542, 6.497, 11.349], [7.286, 8.563, 8.101], [1.901, 3.538, 7.75], [0.984, 0.14, 12.104], [8.406, 10.347, 10.458], [2.047, 4.358, 9.117], [9.733, 10.244, 9.552], [3.065, 9.452, 9.924], [4.008, 9.13, 7.59], [3.636, 4.691, 9.276], [6.119, 5.39, 7.942], [0.86, 5.498, 9.011], [4.662, 0.242, 11.625], [5.827, 7.332, 20.511], [3.455, 10.267, 8.586], [9.052, 2.285, 11.219], [3.621, 9.494, 11.452], [6.698, 5.622, 6.39], [3.082, 10.198, 5.428], [0.467, 0.085, 10.542], [2.336, 0.606, 7.762], [8.333, 7.594, 12.01], [7.866, 4.524, 6.043], [1.564, 1.644, 12.313], [9.377, 0.523, 6.596], [7.292, 7.122, 6.035], [1.704, 3.716, 6.148], [3.676, 7.601, 5.294], [1.979, 0.696, 6.167], [2.262, 9.639, 12.304], [8.044, 4.014, 12.919], [3.804, 6.419, 7.474], [4.608, 0.813, 9.108], [4.405, 3.873, 12.28], [6.617, 1.781, 10.353], [8.884, 2.026, 6.144], [8.414, 7.812, 9.012], [9.402, 3.874, 8.054], [4.685, 5.792, 8.665], [0.396, 0.261, 6.019], [1.647, 3.392, 10.35], [2.805, 3.92, 12.736], [2.661, 4.949, 5.585], [9.754, 5.168, 8.958], [0.123, 4.007, 5.786], [0.202, 3.97, 12.455], [7.853, 1.168, 11.203], [4.863, 5.389, 11.958], [7.827, 7.515, 10.494], [7.172, 8.71, 6.467], [9.187, 3.799, 11.761], [4.369, 2.787, 11.065], [8.358, 9.813, 6.098], [4.127, 9.036, 5.973], [3.829, 6.07, 5.892], [2.122, 2.226, 5.591], [4.131, 6.695, 11.296], [5.062, 1.417, 10.538], [5.762, 9.239, 5.801], [9.782, 8.691, 9.104], [1.441, 0.701, 16.093], [8.293, 9.973, 17.186], [9.699, 4.464, 18.536], [3.871, 9.434, 23.171], [0.37, 5.552, 24.651], [2.118, 1.597, 24.274], [5.711, 0.564, 20.523], [7.367, 4.19, 23.181], [5.776, 5.356, 20.472], [2.12, 6.849, 24.279], [9.11, 5.6, 22.699], [7.372, 7.997, 24.706], [9.107, 0.349, 22.688], [0.369, 7.995, 24.701], [4.816, 2.255, 20.119], [0.369, 4.186, 23.176], [7.339, 9.554, 21.092], [9.013, 9.593, 19.2], [7.487, 1.486, 20.189], [5.622, 8.319, 22.89], [5.504, 7.465, 15.416], [2.118, 5.599, 22.695], [1.852, 7.048, 19.966], [0.391, 8.438, 19.07], [7.367, 2.744, 24.703], [7.369, 9.436, 23.171], [9.116, 3.073, 22.887], [9.06, 5.212, 20.447], [9.118, 8.319, 22.887], [0.368, 9.434, 23.172], [7.364, 0.302, 24.645], [0.341, 4.42, 21.027], [7.606, 8.018, 19.707], [0.444, 9.599, 20.982], [9.115, 1.599, 24.273], [5.617, 3.073, 22.889], [2.041, 0.414, 20.448], [5.62, 5.601, 22.697], [6.294, 3.694, 18.121], [0.728, 6.827, 17.666], [0.381, 9.734, 15.252], [4.609, 2.314, 16.88], [3.871, 0.3, 24.644], [2.121, 3.07, 22.884], [0.369, 2.743, 24.696], [9.084, 0.524, 20.62], [5.616, 0.35, 22.685], [3.87, 7.994, 24.701], [7.411, 4.292, 21.111], [2.119, 8.32, 22.887], [7.473, 5.951, 19.261], [5.621, 6.848, 24.284], [4.621, 5.517, 18.776], [4.201, 3.311, 18.592], [5.617, 1.595, 24.274], [10.352, 9.243, 17.234], [3.908, 4.559, 21.057], [0.361, 0.302, 24.644], [6.808, 2.292, 16.728], [2.06, 9.567, 18.941], [2.1, 5.168, 20.409], [9.48, 7.164, 20.094], [3.79, 9.909, 21.065], [0.243, 1.506, 20.005], [7.366, 5.553, 24.661], [9.118, 6.85, 24.283], [3.866, 2.742, 24.703], [3.869, 4.186, 23.178], [2.116, 0.347, 22.691], [8.647, 1.516, 17.379], [3.869, 5.552, 24.653], [5.252, 10.0, 18.921], [6.877, 4.225, 15.447], [3.326, 6.356, 14.368], [0.613, 4.32, 16.082], [3.931, 8.07, 19.37], [4.069, 9.584, 14.7], [6.605, 9.953, 14.181], [8.777, 9.687, 15.306], [3.758, 7.874, 15.243], [7.271, 8.239, 17.789], [3.442, 8.081, 17.004], [1.302, 6.392, 13.201], [0.629, 2.226, 17.756], [6.51, 5.911, 16.986], [5.472, 3.34, 13.358], [3.759, 0.215, 17.038], [2.227, 4.108, 18.733], [2.7, 1.54, 18.793], [1.611, 8.212, 14.872], [6.438, 0.26, 16.566], [10.253, 5.462, 17.11], [7.297, 8.014, 13.067], [4.417, 8.17, 11.973], [7.244, 1.981, 14.738]]}, "structure_after_r2SCAN": {"cell_angstrom": [10.5, 10.5, 30.0], "elements": "O O Si O O O O Si O O O Si O O O Si O Si Si O O O O O O O Si O Si Si O O O Si O O Si O Si O Si O O O O Si O O Si O Si O O O O Si O O Si O O Si Si O O Si Si O Si Si O O O Hf O Hf O Hf Hf Hf Hf Hf O O O O O Hf O O O O O O O Hf O Hf O Hf O Hf O O Hf O Hf O Hf O O O Hf O O O O Hf O O O O O Hf O Hf Hf O O O Hf O Hf O O O O Hf O Hf O O O O O O O Pm O Pm O W O O Pm Pm Pm O Pm O O O O W O O O", "tags": "01110110011110011111010011011001010100000110011000001100011110110000110111122212122222121112121122212221112212111122212212121121121111112222212111111111111111111111111", "positions_angstrom": [[8.967, 6.445, 8.337], [8.826, 6.25, 16.014], [1.585, 3.271, 11.946], [4.845, 6.866, 9.844], [9.405, 0.626, 8.223], [9.734, 7.258, 12.464], [9.183, 4.901, 10.495], [9.169, 3.607, 6.468], [5.308, 5.463, 5.51], [7.166, 1.202, 12.524], [-0.085, 10.26, 13.04], [6.995, 3.479, 14.107], [2.49, 6.46, 11.32], [7.286, 8.563, 8.101], [1.901, 3.538, 7.75], [0.997, 0.241, 11.987], [8.537, 10.424, 10.62], [2.054, 4.366, 9.114], [9.758, 10.282, 9.563], [3.102, 9.422, 9.913], [4.008, 9.13, 7.59], [3.649, 4.677, 9.262], [6.119, 5.39, 7.942], [0.86, 5.498, 9.011], [4.806, 0.197, 11.562], [5.921, 7.32, 20.12], [3.455, 10.267, 8.586], [9.094, 2.421, 11.206], [3.666, 9.537, 11.432], [6.698, 5.622, 6.39], [3.082, 10.198, 5.428], [0.582, 0.182, 10.399], [2.336, 0.606, 7.762], [8.356, 7.837, 12.015], [7.866, 4.524, 6.043], [1.439, 1.756, 12.351], [9.377, 0.523, 6.596], [7.292, 7.122, 6.035], [1.704, 3.716, 6.148], [3.676, 7.601, 5.294], [1.979, 0.696, 6.167], [2.333, 9.86, 12.255], [8.1, 4.104, 13.012], [3.804, 6.419, 7.474], [4.608, 0.813, 9.108], [4.47, 3.895, 12.297], [6.727, 1.714, 10.103], [8.884, 2.026, 6.144], [8.414, 7.812, 9.012], [9.402, 3.874, 8.054], [4.685, 5.792, 8.665], [0.396, 0.261, 6.019], [1.676, 3.403, 10.351], [2.865, 3.916, 12.717], [2.661, 4.949, 5.585], [9.754, 5.168, 8.958], [0.123, 4.007, 5.786], [0.244, 4.135, 12.441], [7.892, 1.312, 11.157], [4.868, 5.411, 11.91], [7.869, 7.546, 10.513], [7.172, 8.71, 6.467], [9.204, 3.918, 11.798], [4.567, 2.776, 11.116], [8.358, 9.813, 6.098], [4.127, 9.036, 5.973], [3.829, 6.07, 5.892], [2.122, 2.226, 5.591], [4.074, 6.693, 11.281], [5.19, 1.406, 10.494], [5.762, 9.239, 5.801], [9.759, 8.723, 9.135], [1.313, 0.786, 15.802], [8.296, 10.034, 16.966], [9.722, 4.412, 18.174], [3.907, 9.413, 22.791], [0.405, 5.532, 24.271], [2.154, 1.576, 23.894], [5.583, 0.481, 20.204], [7.402, 4.169, 22.801], [5.843, 5.298, 19.874], [2.155, 6.828, 23.899], [9.145, 5.579, 22.319], [7.407, 7.977, 24.326], [9.142, 0.328, 22.308], [0.404, 7.974, 24.321], [3.957, 1.768, 20.221], [0.404, 4.166, 22.796], [7.304, 9.574, 20.714], [9.049, 9.618, 18.932], [7.309, 1.484, 19.867], [5.657, 8.298, 22.51], [5.547, 7.611, 15.092], [2.154, 5.578, 22.315], [1.98, 7.162, 19.641], [0.484, 8.524, 18.806], [7.402, 2.724, 24.323], [7.404, 9.415, 22.791], [9.151, 3.052, 22.507], [9.113, 5.23, 20.081], [9.154, 8.298, 22.507], [0.403, 9.414, 22.792], [7.399, 0.282, 24.265], [0.393, 4.459, 20.659], [7.677, 8.002, 19.409], [0.535, 9.652, 20.623], [9.15, 1.578, 23.893], [5.653, 3.052, 22.509], [2.207, 0.52, 20.069], [5.656, 5.581, 22.317], [5.95, 3.637, 18.503], [0.743, 6.826, 17.414], [0.32, 9.783, 14.998], [4.643, 2.276, 16.848], [3.906, 0.279, 24.264], [2.156, 3.049, 22.504], [0.405, 2.722, 24.316], [9.047, 0.62, 20.244], [5.652, 0.329, 22.305], [3.905, 7.973, 24.321], [7.48, 4.336, 20.736], [2.155, 8.299, 22.507], [7.589, 5.952, 18.785], [5.656, 6.828, 23.904], [4.763, 5.971, 18.225], [3.909, 3.082, 18.593], [5.652, 1.575, 23.894], [10.34, 9.228, 16.948], [3.968, 4.492, 20.485], [0.396, 0.281, 24.264], [6.729, 2.349, 16.819], [2.159, 9.658, 18.562], [2.117, 5.296, 20.107], [9.563, 7.175, 19.782], [3.826, 9.674, 20.735], [0.252, 1.53, 19.651], [7.401, 5.532, 24.281], [9.153, 6.829, 23.903], [3.901, 2.721, 24.323], [3.905, 4.165, 22.798], [2.152, 0.326, 22.311], [8.66, 1.562, 17.365], [3.904, 5.531, 24.273], [5.046, 10.147, 18.509], [6.877, 4.233, 15.592], [3.307, 6.437, 14.198], [0.546, 4.436, 15.689], [4.018, 8.104, 18.97], [4.127, 9.795, 14.492], [6.608, 10.286, 14.085], [8.719, 9.856, 15.071], [3.794, 8.02, 14.928], [7.222, 8.334, 17.528], [3.457, 8.24, 16.67], [1.273, 6.428, 13.15], [0.494, 2.316, 17.44], [6.448, 6.199, 16.697], [5.494, 3.495, 13.472], [3.57, 0.259, 16.7], [2.217, 4.215, 18.437], [2.5, 1.637, 18.233], [1.634, 8.329, 14.559], [6.472, 0.345, 16.426], [10.217, 5.528, 16.8], [7.285, 8.476, 12.913], [4.319, 8.156, 12.013], [7.286, 2.054, 14.813]]}, "notes_on_the_results": {"known_limit": "Where our DFT code holds a lanthanide's 4f shell in the core, it uses pslibrary's PAW files with an added f projector. That projector was set by agreement with VASP, so a repeat in VASP isn't wholly independent. "}, "run_times": ["melt and quench of 2 cells with the learned potential PET-MAD, 64 runs (167 atoms): 3,200 to 5,192 s each on 4 vCPUs (AMD EPYC, Intel Xeon).", "r²SCAN relaxation in our DFT code, 128 runs (167 atoms): 168 to 844 s each on 16 vCPUs (AMD EPYC, Intel Xeon).", "HSE06 single point in our DFT code, 4 runs (167 atoms): 476 to 1,114 s each on 16 vCPUs (AMD EPYC, Intel Xeon)."]}